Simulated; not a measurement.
{"formula": "PbZrO3", "space_group": "P4mm", "property": "phonon spectrum", "method": {"name": "harmonic phonons by finite displacements in r²SCAN", "program": "Our DFT code for the forces and phonopy 4.13 for the interpolation, with our own scripts for the force constants and sums", "known_error": "In our tests of r²SCAN, 11 of 136 crystals with a measured structure had an imaginary mode, and in 7 crystals whose lowest mode was at 20i to 73i cm⁻¹, VASP's lay within 9 cm⁻¹ of it."}, "notes": ["The force constants are from frozen waves at 10 distinct wavevectors, on a superlattice that is at least 14 Å across.", "The LO–TO splitting is from Born charges and ε∞ found by perturbation theory in our DFT code with r²SCAN.", "The optical frequencies at Γ are without the shift of the longitudinal modes.", "The zone's boundary is listed only where a wave doubles the cell.", "The dispersion's lines are in the reciprocal axes of the conventional cell, and run from Γ up to the wave that doubles the primitive cell. A point with * is interpolated, which is least sure for the lowest branches, and can make a real mode imaginary. At ζ = 0 the longitudinal modes have their shift for that direction.", "A negative frequency is an imaginary one.", "The vibrations are calculated without spin–orbit coupling, which can shift them with such heavy atoms.", "The remaining notes are on the crystal's structure and ground state.", "The gap in r²SCAN is typically 20 to 30% too narrow, by our tests.", "With spin–orbit coupling a gap in r²SCAN is usually too narrow, so it needn't be nearer the real one than the gap without."], "caution": "Some of these results are doubtful; see the notes after them.", "values": {"has_imaginary_modes": true, "most_imaginary_frequency_cm-1": -77, "most_imaginary_at": "A", "highest_frequency_cm-1": 806, "optical_frequencies_at_gamma_cm-1": [-63, -63, 140, 195, 195, 213, 213, 267, 280, 536, 536, 556], "highest_longitudinal_frequency_at_gamma_cm-1": 700, "frequencies_at_zone_boundary_cm-1": {"A": [-77, -50, -50, 88, 94, 94, 231, 296, 296, 324, 324, 352, 554, 593, 806], "M": [-74, -34, -34, 76, 158, 185, 185, 273, 273, 317, 317, 404, 533, 561, 773], "R": [-63, 36, 48, 68, 143, 210, 217, 240, 263, 301, 318, 399, 521, 590, 776], "Z": [-25, -25, 95, 106, 106, 189, 189, 204, 241, 241, 275, 432, 532, 532, 748], "X": [27, 65, 89, 101, 140, 175, 220, 226, 250, 273, 292, 423, 527, 539, 715]}, "dispersion_cm-1": {"(ζ, 0, 0)": {"ζ = 0": [-63, 0, 0, 0, 106, 140, 195, 208, 213, 267, 280, 373, 536, 556, 675], "ζ = 1/8*": [-51, 26, 32, 51, 121, 144, 202, 205, 215, 268, 277, 381, 536, 553, 686], "ζ = 1/4*": [-27, 49, 68, 77, 127, 180, 196, 210, 228, 271, 277, 397, 533, 548, 704], "ζ = 3/8*": [19, 63, 87, 92, 132, 183, 215, 217, 244, 272, 287, 415, 529, 542, 714], "ζ = 1/2": [27, 65, 89, 101, 140, 175, 220, 226, 250, 273, 292, 423, 527, 539, 715]}, "(ζ, ζ, 0)": {"ζ = 0": [-63, 0, 0, 0, 106, 140, 195, 208, 213, 267, 280, 373, 536, 556, 675], "ζ = 1/8*": [-50, 37, 58, 63, 115, 148, 192, 216, 226, 269, 277, 387, 540, 551, 693], "ζ = 1/4": [-49, 61, 67, 95, 128, 179, 184, 236, 265, 271, 285, 404, 541, 550, 729], "ζ = 3/8*": [-56, 30, 59, 71, 150, 180, 189, 268, 270, 300, 303, 406, 535, 559, 761], "ζ = 1/2": [-74, -34, -34, 76, 158, 185, 185, 273, 273, 317, 317, 404, 533, 561, 773]}, "(0, 0, ζ)": {"ζ = 0": [-63, -63, 0, 0, 0, 149, 195, 195, 213, 213, 267, 413, 536, 536, 700], "ζ = 1/8*": [-53, -53, 29, 29, 49, 155, 197, 197, 216, 216, 267, 417, 535, 535, 711], "ζ = 1/4*": [-37, -37, 67, 67, 80, 174, 199, 199, 224, 224, 270, 424, 533, 533, 732], "ζ = 3/8*": [-29, -29, 92, 95, 95, 194, 194, 195, 235, 235, 273, 430, 532, 532, 745], "ζ = 1/2": [-25, -25, 95, 106, 106, 189, 189, 204, 241, 241, 275, 432, 532, 532, 748]}}, "density_of_states": {"bin_width_cm-1": 50, "percent_of_modes": [6, 11, 10, 10, 11, 13, 5, 4, 2, 0, 7, 7, 0, 0, 3, 4, 0], "percent_imaginary": 6.4}, "mean_frequency_cm-1": null, "zero_point_energy_meV_per_atom": null, "vibrational_entropy_J_per_K_mol_atoms": null, "isochoric_heat_capacity_J_per_K_mol_atoms": null}, "structure": {"cell": {"a": 4.134, "c": 4.281}, "sites": [["Pb", "1a", 0, 0, 0], ["Zr", "1b", 0.5, 0.5, 0.4279], ["O", "1b", 0.5, 0.5, 0.8878], ["O", "2c", 0.5, 0, 0.3483]], "relaxed_in": "r²SCAN", "starting_structure": "a calculated one from the Open Quantum Materials Database"}, "ground_state": {"method": "r²SCAN", "program": "our DFT code", "energy_above_hull_meV_per_atom": 48, "magnetic_order": "none"}, "notes_on_the_results": {"notes": ["There are imaginary modes at 9 of the 10 wavevectors that were calculated. The lowest calculated mode is 77i cm⁻¹ at A. It has 100% of its kinetic energy on O, and moves the atoms mostly perpendicular to c. O moves furthest. So the crystal would distort at 0 K, unless zero-point motion prevents it. Heat can make such a structure stable, which harmonic phonons can't show.", "The sums over the modes don't count as values, since they need every mode to be real. With every imaginary mode, which is 6.4% of all, taken as a real one of the same size, the sums over the zone give a mean frequency of 271 cm⁻¹, a zero-point energy of 50.5 meV per atom, and at 298 K an entropy of 29.9 and a heat capacity of 20.8 J/(K·mol of atoms). The lowest gap in the spectrum runs from 326 to 352 cm⁻¹.", "The remaining notes are on the crystal's structure and ground state.", "Another structure of this formula, a measured one (COD 2003071) in space group Pbam, lies 14 meV per atom below the crystal."]}, "run_times": {"this_property": ["Our DFT code, r²SCAN single point, 29 runs: from 8 s (5 atoms, 256 k-points) to 25 s (10 atoms, 128 k-points) on 4 vCPUs (AMD EPYC), summing to 8.8 min.", "Our DFT code, r²SCAN single point, 28 runs (20 atoms, 64 k-points): 9 to 34 s each on 16 vCPUs, summing to 6.0 min.", "Our DFT code, r²SCAN DFPT permittivity and Born charges with their ground state (5 atoms, 128 k-points, further k-points of its own for the field's response): 16 s on 4 vCPUs (AMD EPYC).", "phonopy, phonon spectrum and thermal properties from given force constants (5 atoms): 1 s on 4 vCPUs (AMD EPYC).", "phonopy, phonon density of states from given force constants (5 atoms): 1 s on 4 vCPUs (AMD EPYC).", "phonopy, phonon dispersion from given force constants (5 atoms): 2 s on 4 vCPUs (AMD EPYC).", "Together these used 2.2 vCPU-hours."]}}